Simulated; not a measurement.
{"formula": "Ba2ZrO4", "space_group": "I4/mmm", "property": "point defect", "of": {"defect": "Tm on Ba's site"}, "method": {"name": "HSE06 supercell at one k-point, with the atoms held where r²SCAN left them after a search in PBEsol, and corrected for its size, with the 4f electrons of Tm held in the core, as many as Tm³⁺ has", "program": "VASP 6.6.1, with our DFT code for the band gap and the permittivities, and pydefect 0.10.1 for the correction", "known_error": "This sort of defect wasn't checked systematically, but donors' levels deeper than 0.1 eV were 0.3 eV from measured ones on average, and anion vacancies' 0.5 eV; any level at which the 4f shell of Tm gains or loses an electron is missing, and so is any charge that needs one."}, "notes": ["Charges from +1 to −1 were calculated, in a supercell of 63 atoms whose images lie 11.2 Å apart. There, at one mean-value k-point, away from Γ, VASP relaxed eight defect structures with PBEsol, and then, with r²SCAN, the best at each charge that the defect held. A relaxation stops, often at its first step in the second functional, once it is predicted to gain under 4 meV more in the first or 8 meV in the second, and that gain is counted. One that runs out of steps may have up to 50 meV left. The size correction (after Kumagai and Oba) uses a static permittivity of 20 to 44 by axis.", "The 4f electrons of Tm are held in the core, so any band edge, level or trapping that they would bring is left out.", "A DX centre isn't ruled out, since the search has missed that deep state of charge −1 in other such donors. Places off the site weren't searched at a charge of +1, and so small an ion may lie lower at one. Only the nearest neighbours are listed, so longer bonds may be left out.", "The remaining notes are on the crystal's structure and ground state.", "The gap in r²SCAN is typically 20 to 30% too narrow, by our tests."], "caution": "Some of these results are doubtful; see the notes after them.", "values": {"host_band_gap_eV": 4.6, "stable_charges": [1, 0], "further_charges_may_be_stable": true, "transition_levels": [{"charges": "+1/0", "above_valence_band_eV": 4.6, "below_conduction_band_eV": 0.0, "kind": "shallow donor"}]}, "structure": {"cell": {"a": 4.196, "c": 13.474}, "sites": [["Ba", "4e", 0, 0, 0.3527], ["Zr", "2a", 0, 0, 0], ["O", "4c", 0, 0.5, 0], ["O", "4e", 0, 0, 0.1572]], "relaxed_in": "r²SCAN", "starting_structure": "a calculated one from the Materials Project"}, "ground_state": {"method": "r²SCAN", "program": "our DFT code", "energy_above_hull_meV_per_atom": 0, "magnetic_order": "none"}, "notes_on_the_results": {"notes": ["VASP then ran HSE06 on two of the defect's structures and on the perfect cell, with the atoms held. Those are the states that were stable in r²SCAN or might become so, and the hybrid hasn't tested any other charge. The valence-band top is the perfect cell's highest level, moved by r²SCAN's step from its k-point to the true top, and the gap of 4.6 eV is HSE06's by our DFT code.", "As the Fermi level rises through the gap, the defect's charge goes from +1 to 0. (+1/0) is shallow: no deeper state of its electron was found, and a hydrogen-like model with a calculated band mass of 0.55 free-electron masses binds it by under 0.01 eV. No negative state was found to be stable in the gap.", "Counting from the valence-band top, the study from r²SCAN's energies, in the same gap, has (+1/0) shallow, under 0.01 eV from the conduction-band bottom by a hydrogen-like model.", "At a charge of +1, it has 5 O at 2.14 to 2.36 Å, where Ba had 9 O at 2.63 to 2.97 Å, and lies 0.3 Å off the site.", "In HSE06 some of the charge is in a band at a charge of 0, so that state is left out.", "These further numbers aren't settled. A state at a charge of 0 isn't counted, since some of the charge is in a band. If it is counted, then by HSE06's own states, at +1 and 0, (+1/0) lies 0.35 eV inside the conduction band. The energy of so spread an electron depends on the cell. At its one k-point, the perfect crystal's lowest empty level lies 0.58 eV above the conduction-band bottom, and the electron gains up to 0.12 eV by exchange with itself.", "A shallow level's depth isn't the hybrid's own, since the model takes its mass and permittivity from the study in r²SCAN. HSE06 often makes so wide a gap too narrow, by a few tenths of an eV or, in the widest, by over 2 eV, so levels may lie further from one edge or both than is given, and one just inside the true gap may be missed."]}, "run_times": {"this_property": ["Our DFT code, r²SCAN single point (7 atoms, 72 k-points): 6 s on 4 vCPUs (AMD EPYC).", "Our DFT code, HSE06 single point with band energies (7 atoms, 75 k-points, bands at 3 k-points): 19 s on 16 vCPUs (AMD EPYC).", "Our DFT code, r²SCAN single point with band energies (7 atoms, 147 k-points, bands at 4 k-points): 6 s on 4 vCPUs (AMD EPYC).", "Our DFT code, r²SCAN DFPT Γ-point phonons, permittivity and Born charges with their ground state (7 atoms, 72 k-points, 72-point k-mesh for the density and further k-points of its own for the field's response): 48 s on 4 vCPUs (Intel Xeon Platinum 8259CL).", "pydefect, finite-size charge corrections, 13 runs: 2 to 3 s each on 4 vCPUs, summing to 31 s.", "Its runs, timed or not, include those on the perfect crystal, and the semilocal search for the defect's structures."]}}